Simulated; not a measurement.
{"formula": "Yb2RhIrO6", "space_group": "C2/m", "property": "Bader charges", "method": {"name": "r²SCAN, with Bader's analysis of the density", "program": "our DFT code", "known_error": "In our tests on over 100 crystals, our DFT code's and VASP's mean charges of an element differed by 0.01 e in the median, and by about 0.3 e at most, in perchlorates, where our DFT code's match a calculation with all the electrons."}, "notes": ["A Bader charge is not an oxidation state: in a salt it's usually smaller, and in an alloy it also counts how the atoms share the space.", "Our own script averages the atoms' charges, and gives any maximum of the density on a bond between two like atoms of a non-metal or metalloid to those atoms.", "Electrons between the atoms, as in an electride, count as an atom's unless the density has a maximum there.", "The values leave out spin–orbit coupling.", "The remaining notes are on the crystal's structure and ground state.", "r²SCAN binds trivalent Yb too weakly, by about 0.6 eV for each Yb atom beyond its usual error, and divalent YbCl₂ by 0.4, in our tests against measurement. It also puts Yb's filled 4f levels too high, which narrows the gap of a compound of divalent Yb or closes it.", "r²SCAN can give a metal moments that are too large, or that the real one lacks, and can choose the wrong order."], "caution": "The crystal's structure or ground state is in some doubt; see the notes after the results.", "structure": {"cell": {"a": 9.578, "b": 3.198, "c": 7.226, "beta": 90.3}, "sites": [["Yb", "4i", 0.2476, 0, 0.7545], ["Rh", "2a", 0, 0, 0], ["Ir", "2c", 0, 0, 0.5], ["O", "4i", 0.0921, 0, 0.2515], ["O", "4i", 0.3651, 0, 0.0506], ["O", "4i", 0.3681, 0, 0.4502]], "relaxed_in": "r²SCAN", "starting_structure": "a guess, made by putting other elements into another crystal's structure, and relaxing or resizing it with learned potentials"}, "values": {"mean_charges_e": {"Yb": 2.03, "Rh": 1.3, "Ir": 1.5, "O": -1.14}, "mean_basin_volumes_Å3": {"Yb": 11.6, "Rh": 11.8, "Ir": 12.7, "O": 10.5}}, "ground_state": {"method": "r²SCAN", "program": "our DFT code", "energy_above_hull_meV_per_atom": 53, "magnetic_order": "ferromagnetic", "kind_of_order_is_decided_in_this_method": false}, "notes_on_the_results": {"notes": ["The remaining notes are on the crystal's structure and ground state.", "The magnetic order is undecided, since the lowest states are too close to rank with confidence.", "With an open 4f shell on Yb, the crystal may really have a gap: in our tests r²SCAN left none in NaYbS₂, to which HSE06 gave 2.2 eV."]}, "run_times": {"this_property": ["Our DFT code, r²SCAN single point with Bader charges (10 atoms, 864 k-points, spin-polarised): 3.9 min on 16 vCPUs (Intel Xeon)."]}}